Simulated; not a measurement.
{"formula": "C10H9ClN2O", "space_group": "P-1", "property": "spin–orbit splittings at the band edges", "method": {"name": "r²SCAN with spin–orbit coupling", "program": "dft", "known_error": "In our tests on 11 semiconductors with no atom heavier than tellurium, r²SCAN's split-off energies were typically 5% under the measured ones (in Carrier and Wei, arXiv:cond-mat/0403409), while its gaps are usually too narrow, and its spin splittings have had only one test against measurement (Sakano et al., arXiv:1205.3005)."}, "notes": ["The bands, and so the gap, were made self-consistent with spin–orbit coupling, with no atom moved.", "The crystal has an inversion, which with time reversal keeps every level twofold, so no band's spins are split.", "Coordinates of k are in the reciprocal axes of the conventional cell.", "The remaining notes are on the crystal's structure and ground state.", "In a crystal of molecules, the gap in r²SCAN+rVV10 was typically 35 to 45% narrower than by G₀W₀ in our tests."], "structure": {"cell": {"a": 5.797, "b": 7.264, "c": 11.185, "alpha": 103.98, "beta": 96.09, "gamma": 101.19}, "sites": [["C", "2i", 0.0157, 0.2854, 0.047], ["C", "2i", 0.0114, 0.9117, 0.2013], ["C", "2i", 0.0265, 0.4496, 0.641], ["C", "2i", 0.1459, 0.583, 0.7558], ["C", "2i", 0.2017, 0.2122, 0.8634], ["C", "2i", 0.2123, 0.5887, 0.3542], ["C", "2i", 0.2148, 0.3111, 0.9874], ["C", "2i", 0.1985, 0.8386, 0.0197], ["C", "2i", 0.2118, 0.9366, 0.1441], ["C", "2i", 0.4141, 0.7143, 0.4498], ["H", "2i", 0.1101, 0.389, 0.5642], ["H", "2i", 0.3574, 0.2317, 0.8181], ["H", "2i", 0.3524, 0.8586, 0.9737], ["H", "2i", 0.3823, 0.4047, 0.0379], ["H", "2i", 0.3516, 0.769, 0.5372], ["H", "2i", 0.3765, 0.0368, 0.1944], ["H", "2i", 0.4023, 0.4363, 0.2294], ["H", "2i", 0.5013, 0.8383, 0.419], ["H", "2i", 0.5492, 0.6345, 0.4679], ["O", "2i", 0.3625, 0.6579, 0.7946], ["N", "2i", 0.034, 0.381, 0.1737], ["N", "2i", 0.2509, 0.493, 0.2407], ["Cl", "2i", 0.0262, 0.0391, 0.3562]], "relaxed_in": "r²SCAN+rVV10", "starting_structure": "a measured one from the Crystallography Open Database"}, "values": {"r²SCAN_gap_without_the_coupling_eV": 3.23, "r²SCAN_gap_with_the_coupling_eV": 3.23, "valence_top_at": "zone-boundary point k = (0, 0.5, −0.5)", "conduction_bottom_at": "zone-boundary point k = (0, 0.5, 0)", "valence_spin_splitting_meV": 0, "valence_spin_splitting_coefficient_α_eV_Å": 0, "conduction_spin_splitting_meV": 0, "conduction_spin_splitting_coefficient_α_eV_Å": 0}, "ground_state": {"method": "r²SCAN+rVV10", "program": "dft", "energy_above_hull_meV_per_atom": 279, "magnetic_order": "none"}, "notes_on_the_results": {"notes": ["Without the coupling, neither edge is a threefold level that lies clear of the other bands, so no split-off energy is given.", "The remaining notes are on the crystal's structure and ground state.", "Its volume ends 8% smaller than in the measured structure from which it began. The calculation leaves out thermal and zero-point expansion."]}, "run_times": {"this_property": ["r²SCAN single point, 2 runs (46 atoms): 10 s (24 k-points) and 16 s (105 k-points) on 16 vCPUs (AMD EPYC).", "r²SCAN single point with band energies, 3 runs (46 atoms, 24 k-points): from 14 s (bands at 117 k-points) to 18 s (bands at 59 k-points) on 16 vCPUs (AMD EPYC), summing to 46 s.", "r²SCAN+SOC single point with band energies (46 atoms, 24 k-points, with a search for the band edges over many further k-points): 18 s on 16 vCPUs (AMD EPYC).", "Together these used 24 vCPU-minutes."]}}